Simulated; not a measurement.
{"formula": "MgZn2Cl6", "space_group": "Ibam", "property": "refractive index and optical absorption", "method": {"name": "r²SCAN+rVV10 by independent particles, moved to HSE06's gap, without excitons, local fields, phonons or spin–orbit coupling", "program": "dft", "known_error": "In our tests on 54 crystals with direct gaps over 1.2 eV, it missed the refractive index measured below the gap by 3% on average, while Abbe numbers were about a quarter too high, and absorption near the edge was often only half the measured."}, "notes": ["The onsets rest on HSE06's gap, which is too narrow in such halides, and leave out excitons, which lower a real edge and so take back part of that error. In our tests on five, that gap lay from 1.5 eV under the measured edge of absorption to 0.3 above it.", "The remaining notes are on the crystal's structure and ground state.", "The gap of a halide in r²SCAN+rVV10 is typically 25 to 35% too narrow, by our tests."], "caution": "The crystal's structure or ground state is in some doubt; see the notes after the results.", "values": {"refractive_index_at_long_wavelengths": 1.66, "electronic_permittivity": 2.77, "refractive_index_at_589_nm": 1.69, "refractive_index_at_589_nm_by_polarisation": {"along a": 1.7, "along b": 1.68, "along c": 1.68}, "birefringence_at_long_wavelengths": 0.023, "birefringence_at_589_nm": 0.024, "abbe_number": 45, "onset_of_direct_absorption_at_1_per_μm_eV": 6.05, "onset_above_band_gap_eV": 0.04, "onset_of_direct_absorption_at_10_per_μm_eV": 6.61, "direct_absorption_at_589_nm_per_μm": 0, "efficiency_of_an_ideal_solar_cell_0.5_μm_thick_by_direct_absorption_percent": 0.0}, "structure": {"cell": {"a": 6.06, "b": 12.889, "c": 12.235}, "sites": [["Mg", "4a", 0, 0, 0.25], ["Zn", "8j", 0.1174, 0.1752, 0], ["Cl", "8j", 0.2445, 0.3422, 0], ["Cl", "16k", 0.2453, 0.3977, 0.3465]], "relaxed_in": "r²SCAN+rVV10", "starting_structure": "a calculated one from the Alexandria database"}, "ground_state": {"method": "r²SCAN+rVV10", "program": "dft", "energy_above_hull_meV_per_atom": 57, "magnetic_order": "none"}, "notes_on_the_results": {"notes": ["Every transition is moved up by 0.91 eV, which makes the least direct gap 6.04 eV, as in HSE06. The band gap in HSE06 is 6.01 eV, and without phonons nothing is absorbed between the two.", "The transition across r²SCAN+rVV10's least direct gap, at Γ, is allowed: its Kane energy 2|p|²/m is 4.65 eV, as a mean over polarisations (7.2 along a, 6.7 along b and 0.00 along c). That is summed over the 2 transitions within about 0.03 eV of the lowest. Another strong transition lies only 0.03 eV higher, and isn't counted.", "The polarisations' onsets lie close together: their spread, from where one reaches 1 per μm to where all do, is 0.03 eV.", "Up to 13 eV, the mean ε₂, smoothed by 0.1 eV, has peaks of 4.7 at 9.9 eV and 4.7 at 10.5 eV.", "The remaining notes are on the crystal's structure and ground state.", "The crystal's relaxation moved far from the starting structure.", "The crystal's relaxation began in space group C2/c with 18 atoms in the primitive cell, and ended within 0.03 Å of the higher symmetry of space group Ibam."]}, "run_times": {"this_property": ["HSE06 single point with band energies (18 atoms, 12 k-points, bands at 3 k-points): 19 s on 16 vCPUs (Intel Xeon).", "r²SCAN+rVV10 single point with independent-particle optics (18 atoms, 36 k-points, 162 bands, k·p interpolation between the k-points): 2.3 min on 4 vCPUs (Intel Xeon).", "r²SCAN+rVV10 single point with independent-particle optics (18 atoms, 36 k-points, 1 k-point for the optics, 48 empty bands): 70 s on 4 vCPUs (Intel Xeon).", "Together these used 19 vCPU-minutes."]}}